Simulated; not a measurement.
{"material": "amorphous Al₃₉La₃₇Mg₂₄ oxide", "nominal_atomic_percent": {"Al": 16.39, "La": 15.55, "Mg": 10.08, "O": 57.98}, "how_its_cells_were_made": "The learned potential PET-MAD-S 1.6 cooled 6 melts of about 100 atoms (starting temperature 3500 to 3800 K) at 77 to 84 K/ps, with its pressure corrected to DFT's, to 45% of their starting temperature, and then to 300 K in a few ps. VASP, in r²SCAN+rVV10 without spin, then relaxed each glass's atoms and volume at 0 K. Springs kept the hot anions from pairing. So fast a quench leaves more disorder than a real glass has, and the composition may really crystallise or unmix.", "cells": 6, "density": {"method": "The volume that VASP's r²SCAN+rVV10 gave after the learned potential's quench.", "known_error": "It was 4% from the measured density (root mean square) in 45 oxide glasses and dense films.", "g_per_cm3": 4.58}, "thermal_conductivity": {"method": "Calculated by the harmonic theory of Allen and Feldman, in r²SCAN+rVV10 without spin, by our plane-wave PAW DFT code. That relaxed each cell's atoms again at its volume, to 0.003 eV/Å, and found its force constants by perturbation theory, at 500 eV and Γ. They were interpolated to 4×4×4 wavevectors, with the long-ranged forces of the Born charges. A mode's diffusivity sums its couplings to the others by the heat flux, and we gave that sum's delta function a Gaussian's standard deviation of 1.1 to 1.2 meV, which is four spacings of the lower half of the modes. The modes have Bose–Einstein statistics, and the structure is frozen at every temperature. Anharmonicity, the long free paths of sound waves, any electrons' heat and a film's interfaces are left out.", "known_error": "It usually reads low, and it failed its check on films. For about 55 bulk oxide glasses at room temperature, it gave a median 0.8 of the measured value, and 0.65 to 1.1 for eight in ten. About a quarter of those were measured as diffusivities, which we multiplied by our own heat capacities. For 19 oxide and nitride films the median was 0.8 too, but that range was 0.5 to 1.6, and it predicted the changes between one laboratory's films no better than assuming none. In–Zn and In–Ga–Zn oxides read 0.45 to 0.75, and no oxide of Hf or Zr could be checked. Other temperatures are nearly unchecked, and the cold values can be much lower still, as Si₃N₄'s was at 100 K.", "numerical_tests": "In tests on three to fourteen oxide cells each, other k-points, a higher cutoff or HSE06 moved the value at 300 K by under 2%. Twice the atoms moved Al₂O₃'s by 2%, and SiO₂'s by −1 ± 8%. VASP's force constants, with our own sum, agreed within 3% in two cells.", "at_300_k_w_per_m_k": 0.857, "its_standard_error_over_the_cells": 0.01, "by_cell_at_300_k_w_per_m_k": {"1": 0.855, "2": 0.893, "3": 0.849, "4": 0.875, "5": 0.825, "6": 0.847}, "thermal_diffusivity_at_300_k_mm2_per_s": 0.383, "by_temperature_w_per_m_k": {"100 K": 0.406, "150 K": 0.583, "200 K": 0.709, "250 K": 0.796, "300 K": 0.857, "400 K": 0.932, "500 K": 0.974, "600 K": 0.999}}, "minimum_thermal_conductivity": {"method": "Cahill and Pohl's formula, for comparison, with the speeds of sound from Voigt's averages of VASP's r²SCAN+rVV10 elastic constants. For those a learned potential proposed how the ions follow a strain.", "known_error": "For about 75 oxides and nitrides, the value at 300 K was a median 1.0 times the measured one, and 0.7 to 1.6 for eight in ten. Such cells' Young's moduli average about a fifth under the measured ones, so the speeds are probably a tenth low.", "longitudinal_and_transverse_speeds_km_per_s": [5.54, 2.86], "at_300_k_w_per_m_k": 0.96, "at_high_temperature_w_per_m_k": 1.1}, "thermodynamics": {"method": "Our harmonic sums over the same r²SCAN+rVV10 modes of our DFT code, at constant volume.", "known_error": "They weren't checked against measurements. They leave out anharmonicity, expansion, the glass transition and the configurational entropy.", "heat_capacity_j_per_g_k": {"100 K": 0.199, "150 K": 0.303, "200 K": 0.383, "250 K": 0.444, "300 K": 0.489, "400 K": 0.548, "500 K": 0.582, "600 K": 0.603}, "vibrational_entropy_at_300_k_j_per_k_and_mole_of_atoms": 19.4, "zero_point_energy_mev_per_atom": 70.8}, "vibrations": {"method": "Our sums over the same harmonic r²SCAN+rVV10 modes and Allen–Feldman diffusivities of our DFT code, with the cells pooled. A participation ratio is 1 where all atoms share a mode's energy equally.", "known_error": "They weren't checked against measurements. In four cells of various glasses, VASP's wavenumbers agreed within about 5 cm⁻¹ (root mean square). So small a cell describes the lowest band poorly, and overstates a localised mode's participation ratio.", "columns": ["per cent of the modes", "their mean diffusivity in mm²/s", "per cent of the conductivity at 300 K", "their mean participation ratio at Γ", "per cent of the infrared intensity at Γ, by the Born charges of every cell"], "by_wavenumber_per_cm": {"0 to 50": [1.7, 0.873, 5.1, 0.14, 0.3], "50 to 100": [7.4, 0.497, 12.8, 0.18, 1.5], "100 to 150": [8.6, 0.424, 12.5, 0.28, 3.4], "150 to 200": [8.2, 0.397, 10.8, 0.41, 5.1], "200 to 250": [8.3, 0.382, 10.1, 0.47, 6.7], "250 to 300": [8.6, 0.382, 10.0, 0.42, 7.3], "300 to 350": [8.2, 0.391, 9.2, 0.42, 9.3], "350 to 400": [7.9, 0.397, 8.5, 0.41, 9.4], "400 to 450": [6.9, 0.393, 6.8, 0.42, 7.3], "450 to 500": [5.7, 0.369, 4.9, 0.37, 6.6], "500 to 550": [5.0, 0.312, 3.3, 0.33, 5.6], "550 to 600": [3.9, 0.218, 1.7, 0.26, 3.9], "600 to 650": [3.1, 0.153, 0.8, 0.19, 4.7], "650 to 700": [3.2, 0.131, 0.7, 0.15, 6.1], "700 to 750": [4.2, 0.148, 0.9, 0.15, 7.1], "750 to 800": [3.8, 0.184, 0.9, 0.17, 6.7], "800 to 850": [3.3, 0.217, 0.8, 0.13, 5.5], "850 to 900": [1.4, 0.158, 0.2, 0.07, 2.5], "900 to 950": [0.5, 0.068, 0.0, 0.04, 0.5], "950 to 1000": [0.1, 0.033, 0.0, 0.02, 0.3]}}, "dielectric_response": {"method": "Perturbation theory in r²SCAN+rVV10 by our DFT code, on a shifted 2×2×2 mesh, with the ions' part from the harmonic modes at Γ. One soft mode can dominate that part in a cell, so these are medians over every cell.", "known_error": "These weren't themselves checked against measurements. In 356 oxide cells both constants were a median 2% above those of a method in VASP, whose static constant erred by about 25% against measured oxides. That one was 1.6 to 1.8 times too high for five of nine films with much La or Zr, and only 0.4 to 0.6 of the four highest measured constants, those of Nb₂O₅, SrTa₂O₆, LaLuO₃ and a bismuth borate.", "electronic_dielectric_constant": 3.43, "static_dielectric_constant": 15.5, "mean_born_charges_e": {"Al": 2.59, "La": 3.94, "Mg": 2.0, "O": -2.14}}, "run_times": ["r²SCAN+rVV10 relaxation, perturbation theory with a field and Allen–Feldman sums in our DFT code, 6 runs (100 atoms): 443 to 553 s each on 16 vCPUs (AMD EPYC)."]}